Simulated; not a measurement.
{"material": "amorphous Al₉₅Si₅ oxynitride with 23% N", "family": "amorphous high-κ oxides", "design": {"base": "Al", "second": "Si", "second_percent": 5, "third": null, "third_percent": 0, "fourth": null, "fourth_percent": 0, "nitrogen": 23}, "nominal_atomic_percent": {"Al": 40.12, "N": 13.29, "O": 44.48, "Si": 2.11}, "method": "One cell of this glass, which learned potentials quenched from the melt and DFT then relaxed. One cell's values scatter about the glass's. Springs kept the hot anions from pairing. So fast a quench leaves more disorder than a real glass has, and the composition may really crystallise or unmix. VASP then calculated the cells in r²SCAN+rVV10 at one k-point, without spin. A cell counts as relaxed if no force is over 0.15 eV/Å. A learned potential proposes how the ions follow a strain or a field, and directions in which it slides are pinned. That can leave one cell's modulus a fifth too high. The moduli are Voigt's averages, an upper bound. Neighbours are counted within 1.32 times the cation's usual distance to its three nearest anions, and their means are over the cations. The mean bond length averages each kind of bond's median. The formation energy is from the elements' crystals and molecules, whose runs had their own cutoff and k-meshes, with no correction. The electrons' responses are plain r²SCAN's. The spectrum is of independent electrons on a finer mesh, with the empty bands raised by HSE06's shift. Tauc's line is fitted where α is 30,000 to 200,000 per cm, and no gap is given where it ends well below the cells' lowest transitions. The index is at 633 nm, from ε∞ in a finite field, with that spectrum's dispersion.", "check_against_measurements": {"summary": "Against measurements on dense films and bulk glasses of oxides and oxynitrides, this method's mean error, and its root-mean-square error in a change, were: density 1% low and 5% (45 cases); Young's modulus 18% low and 21% (29 cases); index 1% high and 3% (34 cases); dielectric constant κ 3% low and 37% (76 cases); Tauc gap 13% low and 23% (31 cases, and 1 with no value). Over amorphous materials of all sorts, they were 1% high and 2% for 50 bond lengths, and 1% high and 13% for 53 coordination numbers. No formation energy or thermal conductivity was compared.", "properties": {"density": {"bar": "met", "least_change_taken_as_resolved": "12%"}, "Young's modulus": {"bar": "missed, with an error in a change of 21% (23% among films), against a bar of 11% and 64% for predicting no change", "least_change_taken_as_resolved": "26%"}, "refractive index": {"bar": "missed, with an error in a change of 4.1% among films, against a bar of 3.5% and 19% for predicting no change", "least_change_taken_as_resolved": "7%"}, "dielectric constant κ": {"bar": "missed, with an error in a change of 37% (45% among films), against a bar of 15% and 90% for predicting no change", "least_change_taken_as_resolved": "57%"}, "Tauc gap": {"bar": "missed, with an error in a change of 23%, against a bar of 9% and 39% for predicting no change", "least_change_taken_as_resolved": "26%"}, "mean bond length": {"bar": "missed, with an error in a change of 2.7% among films, against a bar of 2% and 22% for predicting no change", "least_change_taken_as_resolved": "4%"}, "mean coordination number": {"bar": "missed, with an error in a change of 13% (15% among films), against a bar of 10% and 69% for predicting no change", "least_change_taken_as_resolved": "17%"}}}, "atoms_in_the_cell": {"Al": 39, "N": 13, "O": 43, "Si": 2}, "density_g_per_cm3": 3.135, "youngs_modulus_gpa": 183.954, "mean_coordination": 4.366, "mean_bond_length_angstrom": 1.823, "formation_energy_ev_per_atom": -2.737, "static_dielectric_constant": 8.145, "refractive_index": 1.776, "tauc_gap_ev": 4.898, "bulk_modulus_gpa": 126.716, "shear_modulus_gpa": 73.111, "electronic_dielectric_constant": 3.091, "hse06_gap_between_levels_at_gamma_ev": 4.268, "failures": [], "structure_from_the_learned_potential": {"cubic_cell_side_angstrom": 10.158, "positions_angstrom": {"Al": [[5.572, 3.602, 9.774], [7.758, 7.919, 1.712], [7.187, 5.21, 7.082], [4.811, 0.756, 3.125], [8.787, 2.824, 3.548], [9.595, 8.479, 6.986], [4.809, 3.541, 6.796], [5.648, 0.922, 8.4], [3.178, 9.028, 8.575], [6.547, 6.764, 9.689], [8.154, 7.337, 4.332], [1.8, 2.628, 6.629], [3.128, 2.908, 1.615], [9.407, 5.175, 5.27], [0.758, 0.748, 8.319], [6.776, 1.422, 5.572], [2.189, 8.099, 5.693], [9.065, 5.636, 9.983], [7.642, 0.17, 3.393], [3.513, 5.818, 2.595], [0.469, 5.398, 2.979], [4.783, 9.626, 5.725], [6.941, 8.671, 7.105], [5.574, 9.942, 0.638], [1.23, 4.17, 0.123], [2.164, 0.774, 3.928], [5.257, 7.05, 4.124], [9.91, 1.246, 5.812], [3.193, 5.099, 5.025], [4.553, 6.926, 7.158], [1.117, 6.085, 7.894], [0.341, 1.466, 1.113], [8.396, 9.91, 9.631], [3.154, 8.339, 2.045], [0.577, 8.224, 0.14], [0.377, 9.007, 2.973], [3.438, 1.796, 9.377], [6.354, 4.365, 4.304], [3.555, 5.923, 9.933]], "N": [[4.742, 5.253, 3.981], [6.138, 0.198, 6.828], [8.676, 8.839, 3.166], [4.276, 0.088, 9.382], [6.484, 0.944, 2.017], [1.781, 2.419, 0.448], [8.458, 1.392, 4.72], [1.379, 8.093, 1.746], [7.188, 3.472, 3.014], [4.933, 2.637, 8.318], [0.077, 2.274, 7.314], [7.586, 5.507, 5.286], [0.143, 4.914, 6.836]], "O": [[0.179, 10.024, 6.804], [6.396, 8.331, 0.582], [9.776, 4.078, 9.324], [3.377, 1.979, 3.045], [8.385, 8.926, 8.191], [7.852, 6.346, 0.871], [0.886, 7.52, 6.804], [4.483, 2.58, 0.602], [7.786, 5.904, 8.614], [6.1, 0.168, 4.361], [1.471, 9.307, 9.098], [7.123, 3.226, 0.259], [8.222, 8.146, 5.921], [5.95, 7.611, 8.127], [5.426, 7.893, 5.698], [2.098, 5.327, 3.651], [3.441, 7.234, 8.652], [9.068, 8.754, 0.594], [0.911, 0.592, 2.575], [1.337, 1.757, 5.131], [3.732, 0.205, 4.55], [4.256, 9.705, 1.931], [2.19, 5.066, 9.033], [3.36, 9.017, 6.761], [3.647, 7.578, 3.588], [3.829, 6.935, 1.2], [0.176, 6.791, 9.289], [3.135, 3.699, 6.129], [9.788, 0.86, 9.732], [7.883, 3.59, 7.375], [2.987, 4.652, 1.305], [0.202, 5.102, 1.285], [9.776, 6.515, 4.08], [6.868, 0.538, 9.598], [8.978, 2.09, 1.879], [2.381, 1.519, 7.928], [3.073, 6.504, 6.079], [5.268, 5.37, 9.782], [1.411, 9.133, 4.461], [9.961, 4.01, 3.994], [5.87, 2.957, 5.486], [6.72, 7.31, 3.222], [5.344, 5.239, 7.01]], "Si": [[9.468, 3.689, 7.734], [7.249, 2.469, 1.664]]}}, "structure_relaxed_by_dft": {"cubic_cell_side_angstrom": 10.157, "positions_angstrom": {"Al": [[5.576, 3.601, 9.765], [7.756, 7.919, 1.713], [7.187, 5.21, 7.086], [4.817, 0.752, 3.121], [8.785, 2.825, 3.547], [9.595, 8.482, 6.989], [4.806, 3.544, 6.796], [5.65, 0.918, 8.401], [3.173, 9.033, 8.574], [6.547, 6.756, 9.695], [8.148, 7.341, 4.33], [1.829, 2.595, 6.625], [3.132, 2.913, 1.623], [9.392, 5.184, 5.268], [0.759, 0.754, 8.326], [6.777, 1.423, 5.574], [2.192, 8.11, 5.704], [9.065, 5.623, 9.993], [7.647, 0.171, 3.392], [3.51, 5.825, 2.586], [0.466, 5.404, 2.982], [4.794, 9.622, 5.713], [6.943, 8.653, 7.105], [5.575, 9.933, 0.635], [1.237, 4.172, 0.13], [2.171, 0.764, 3.92], [5.255, 7.041, 4.124], [9.922, 1.249, 5.808], [3.188, 5.101, 5.023], [4.557, 6.917, 7.16], [1.102, 6.094, 7.9], [0.339, 1.462, 1.108], [8.396, 9.909, 9.627], [3.156, 8.339, 2.039], [0.571, 8.228, 0.145], [0.378, 9.007, 2.978], [3.446, 1.794, 9.385], [6.348, 4.362, 4.299], [3.552, 5.927, 9.923]], "N": [[4.736, 5.242, 3.966], [6.147, 0.192, 6.829], [8.678, 8.838, 3.166], [4.282, 0.084, 9.387], [6.485, 0.933, 2.012], [1.788, 2.413, 0.451], [8.458, 1.394, 4.722], [1.379, 8.093, 1.752], [7.179, 3.461, 3.009], [4.93, 2.63, 8.317], [0.101, 2.294, 7.305], [7.568, 5.511, 5.276], [0.098, 4.959, 6.846]], "O": [[0.161, 10.034, 6.822], [6.391, 8.321, 0.577], [9.785, 4.078, 9.323], [3.387, 1.973, 3.046], [8.38, 8.914, 8.195], [7.853, 6.342, 0.88], [0.9, 7.538, 6.821], [4.483, 2.593, 0.603], [7.781, 5.896, 8.622], [6.103, 0.172, 4.361], [1.468, 9.311, 9.103], [7.126, 3.23, 0.256], [8.223, 8.147, 5.92], [5.951, 7.601, 8.127], [5.424, 7.887, 5.703], [2.095, 5.326, 3.649], [3.439, 7.238, 8.64], [9.064, 8.759, 0.596], [0.911, 0.595, 2.577], [1.356, 1.743, 5.127], [3.735, 0.178, 4.534], [4.258, 9.703, 1.923], [2.185, 5.073, 9.027], [3.366, 9.035, 6.762], [3.652, 7.569, 3.573], [3.823, 6.94, 1.185], [0.173, 6.792, 9.302], [3.131, 3.703, 6.136], [9.78, 0.87, 9.724], [7.884, 3.586, 7.371], [2.976, 4.658, 1.297], [0.198, 5.094, 1.291], [9.769, 6.522, 4.079], [6.867, 0.536, 9.598], [8.977, 2.079, 1.883], [2.392, 1.511, 7.94], [3.083, 6.516, 6.07], [5.262, 5.366, 9.781], [1.411, 9.133, 4.465], [9.95, 4.018, 3.994], [5.861, 2.953, 5.485], [6.712, 7.324, 3.224], [5.342, 5.235, 7.01]], "Si": [[9.475, 3.698, 7.729], [7.246, 2.463, 1.658]]}}, "run_times": ["melt and quench on the learned potential PET-MAD-S 1.6 (with VASP's single points, to correct its pressure), 6 runs (97 to 102 atoms): 5,047 to 8,960 s each on 4 vCPUs (AMD EPYC, Intel Xeon).", "r²SCAN+rVV10 relaxation in VASP, 6 runs (97 to 102 atoms): 198 to 331 s each on 16 vCPUs (AMD EPYC, Intel Xeon).", "r²SCAN response to a field in VASP, 4 runs (97 to 102 atoms): 480 to 794 s each on 16 vCPUs (AMD EPYC, Intel Xeon).", "r²SCAN+rVV10 force constants in VASP, 4 runs (97 to 102 atoms): 273 to 599 s each on 16 vCPUs (AMD EPYC, Intel Xeon).", "r²SCAN+rVV10 elastic constants in VASP, 6 runs (97 to 102 atoms): 504 to 817 s each on 16 vCPUs (AMD EPYC, Intel Xeon).", "HSE06 levels in VASP, 4 runs (97 to 102 atoms): 71 to 118 s each on 16 vCPUs (AMD EPYC, Intel Xeon).", "r²SCAN optical spectrum in VASP, 4 runs (97 to 102 atoms): 340 to 573 s each on 16 vCPUs (AMD EPYC, Intel Xeon)."]}